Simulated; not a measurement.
{"series": "hfac* → CF3C(O)CC(CF3)O* + H* (hfac is hexafluoroacetylacetonate, C5HO2F6), on the clean faces of conductors", "what_changes": "the face", "about": "These values are gathered from the members' own records, and the series may have further members that aren't given here. A pair of members is compared in the methods that have both. The methods disagree on it if two put it in opposite orders, each by more than any stated margin, and it's otherwise too close to tell if one is within that margin. Signs are counted likewise. A percentage is null where the mean size is within the margin. Agreement between methods doesn't show that they're right.", "quantities": [{"quantity": "the reaction's energy, in eV", "methods_and_checks": ["Plane-wave PAW DFT. rev-vdW-DF2 made the structures and vibrations, from starts that learned potentials proposed, and r²SCAN+rVV10, optB88-vdW and RPBE are single points on those structures. optB88-vdW is close kin to rev-vdW-DF2, so their agreement shows little, and RPBE has no dispersion, so it binds large fragments too weakly. A star marks what is adsorbed. Each fragment is alone in its cell on a clean face, where a film that grows is crowded and rough. Energies are electronic, with no zero-point energy unless they say so. Against 9 binding energies of H, O and small molecules on Ru, Rh and Ir, derived from measurements, the mean absolute error was 0.33 eV (29% of the mean size) in rev-vdW-DF2, 0.49 (43%) in r²SCAN+rVV10, 0.33 (29%) in optB88-vdW and 0.29 (25%) in RPBE. In rev-vdW-DF2, all of them were too strong. RPBE's error is mostly that of NH₃ and two alkanes, which it binds too weakly or not at all. In rev-vdW-DF2, 7 differences between them of over 0.2 eV (0.61 on average) were 25% off, and 100% had the right sign. So rev-vdW-DF2 missed our pass mark (0.2 eV and 25%, with differences under 50% off and 85% right in sign). Trends between faces are barely tested. No measured case had a halogen, a precursor or a large ligand, or was on Mo or a compound."], "members": [{"member": "Cu(111)", "rev-vdW-DF2": 0.37, "r²SCAN+rVV10": 0.22, "optB88-vdW": 0.46, "RPBE": 0.62}, {"member": "Ir(100)", "rev-vdW-DF2": -0.17, "r²SCAN+rVV10": -0.36, "optB88-vdW": -0.08, "RPBE": -0.03}, {"member": "Ir(111)", "rev-vdW-DF2": -0.09, "r²SCAN+rVV10": -0.07, "optB88-vdW": -0.1, "RPBE": -0.44}, {"member": "Ir(211)", "rev-vdW-DF2": -0.26, "r²SCAN+rVV10": -0.3, "optB88-vdW": -0.25, "RPBE": -0.39}, {"member": "Rh(100)", "rev-vdW-DF2": -0.26, "r²SCAN+rVV10": -0.37, "optB88-vdW": -0.17, "RPBE": -0.12}, {"member": "Rh(111)", "rev-vdW-DF2": 0.19, "r²SCAN+rVV10": 0.27, "optB88-vdW": 0.23, "RPBE": -0.14}, {"member": "Rh(211)", "rev-vdW-DF2": 0.32, "r²SCAN+rVV10": 0.21, "optB88-vdW": 0.41, "RPBE": 0.56}, {"member": "Ru(0001)", "rev-vdW-DF2": 0.02, "r²SCAN+rVV10": 0.08, "optB88-vdW": 0.11, "RPBE": -0.13}, {"member": "η₂-CuAl(001)", "rev-vdW-DF2": 0.68, "r²SCAN+rVV10": 0.75, "optB88-vdW": 0.67, "RPBE": 0.55}, {"member": "θ-CuAl₂(001)", "note": "hfac* moves an atom of the slab by 0.89 Å, so it doesn't simply lie on the face as that was cut.", "rev-vdW-DF2": 0.95, "r²SCAN+rVV10": 0.96, "optB88-vdW": 0.93, "RPBE": 0.8}, {"member": "θ-CuAl₂(101)", "note": "hfac* moves an atom of the slab by 0.81 Å, so it doesn't simply lie on the face as that was cut.", "rev-vdW-DF2": 0.4, "r²SCAN+rVV10": 0.22, "optB88-vdW": 0.38, "RPBE": 0.41}], "agreement": {"margin": 0.05, "all methods but RPBE": {"on_each_member's_sign": {"agree": 10, "disagree": 0, "too_close_to_tell": 1}, "on_each_pair's_order": {"agree": 45, "disagree": 3, "too_close_to_tell": 7}}, "all methods": {"on_each_member's_sign": {"agree": 8, "disagree": 2, "too_close_to_tell": 1}, "on_each_pair's_order": {"agree": 36, "disagree": 9, "too_close_to_tell": 10}}, "r²SCAN+rVV10 against rev-vdW-DF2": {"on_each_member's_sign": {"agree": 10, "disagree": 0, "too_close_to_tell": 1}, "on_each_pair's_order": {"agree": 46, "disagree": 2, "too_close_to_tell": 7}, "mean_difference": -0.0491, "mean_absolute_difference_as_percent_of_the_mean_size": 27.5, "mean_absolute_difference_in_changes_between_members_as_percent_of_their_mean_size": 26.4}, "optB88-vdW against rev-vdW-DF2": {"on_each_member's_sign": {"agree": 10, "disagree": 0, "too_close_to_tell": 1}, "on_each_pair's_order": {"agree": 50, "disagree": 0, "too_close_to_tell": 5}, "mean_difference": 0.04, "mean_absolute_difference_as_percent_of_the_mean_size": 15.1, "mean_absolute_difference_in_changes_between_members_as_percent_of_their_mean_size": 12.3}, "RPBE against rev-vdW-DF2": {"on_each_member's_sign": {"agree": 8, "disagree": 1, "too_close_to_tell": 2}, "on_each_pair's_order": {"agree": 41, "disagree": 6, "too_close_to_tell": 8}, "mean_difference": -0.0418, "mean_absolute_difference_as_percent_of_the_mean_size": 54.4, "mean_absolute_difference_in_changes_between_members_as_percent_of_their_mean_size": 53.9}}}, {"quantity": "the barrier, as the rise from the reactants to the highest of them, the top and the products, in eV", "methods_and_checks": ["Plane-wave PAW DFT. rev-vdW-DF2 made the structures and vibrations, from starts that learned potentials proposed, and r²SCAN+rVV10, optB88-vdW and RPBE are single points on those structures. optB88-vdW is close kin to rev-vdW-DF2, so their agreement shows little, and RPBE has no dispersion, so it binds large fragments too weakly. A star marks what is adsorbed. Each fragment is alone in its cell on a clean face, where a film that grows is crowded and rough. Energies are electronic, with no zero-point energy unless they say so. Against 15 barriers of small molecules on Ru, Rh, Ir and NiAl, derived from measurements (three are those of functionals that match molecular beams, one of them RPBE), the mean absolute error was 0.41 eV (46% of the mean size) in rev-vdW-DF2, 0.50 (55%) in r²SCAN+rVV10, 0.35 (39%) in optB88-vdW and 0.16 (18%) in RPBE. On average rev-vdW-DF2 put the 7 from the gas 0.56 eV (77%) too low, the 5 splittings on the surface 0.29 eV (31%) too low and the 3 recombinations 0.28 eV (22%) too high. In rev-vdW-DF2, 29 differences between them of over 0.2 eV (0.87 on average) were 58% off, and 86% had the right sign. So rev-vdW-DF2 missed our pass mark (0.2 eV and 25%, with differences under 50% off and 85% right in sign). RPBE met it. Trends between faces are barely tested. No measured case had a halogen, a precursor or a large ligand, or was on Mo or a silicide."], "members": [{"member": "Cu(111)", "rev-vdW-DF2": 1.15, "r²SCAN+rVV10": 1.15, "optB88-vdW": 1.26, "RPBE": 1.3}, {"member": "Ir(100)", "rev-vdW-DF2": 0.81, "r²SCAN+rVV10": 0.73, "optB88-vdW": 0.91, "RPBE": 0.89}, {"member": "Ir(111)", "rev-vdW-DF2": 0.68, "r²SCAN+rVV10": 0.7, "optB88-vdW": 0.78, "RPBE": 0.65}, {"member": "Ir(211)", "rev-vdW-DF2": 0.77, "r²SCAN+rVV10": 0.81, "optB88-vdW": 0.8, "RPBE": 0.68}, {"member": "Rh(100)", "rev-vdW-DF2": 0.57, "r²SCAN+rVV10": 0.54, "optB88-vdW": 0.68, "RPBE": 0.66}, {"member": "Rh(111)", "rev-vdW-DF2": 0.84, "r²SCAN+rVV10": 0.91, "optB88-vdW": 0.94, "RPBE": 0.83}, {"member": "Rh(211)", "rev-vdW-DF2": 0.95, "r²SCAN+rVV10": 1.16, "optB88-vdW": 0.95, "RPBE": 0.56}, {"member": "Ru(0001)", "rev-vdW-DF2": 0.89, "r²SCAN+rVV10": 0.96, "optB88-vdW": 0.95, "RPBE": 0.75}, {"member": "η₂-CuAl(001)", "rev-vdW-DF2": 1.77, "r²SCAN+rVV10": 1.81, "optB88-vdW": 1.91, "RPBE": 1.67}, {"member": "θ-CuAl₂(001)", "note": "hfac* moves an atom of the slab by 0.89 Å, so it doesn't simply lie on the face as that was cut. On a rigid slab the saddle has no imaginary mode, so its lowest one is left out of the rates. The top moves an atom of the slab by 0.85 Å, so it doesn't simply lie on the face as that was cut. ", "rev-vdW-DF2": 2.13, "r²SCAN+rVV10": 2.1, "optB88-vdW": 2.2, "RPBE": 2.04}, {"member": "θ-CuAl₂(101)", "note": "hfac* moves an atom of the slab by 0.81 Å, so it doesn't simply lie on the face as that was cut. The top moves an atom of the slab by 0.83 Å, so it doesn't simply lie on the face as that was cut.", "rev-vdW-DF2": 1.56, "r²SCAN+rVV10": 1.52, "optB88-vdW": 1.63, "RPBE": 1.61}], "agreement": {"margin": 0.05, "all methods but RPBE": {"on_each_member's_sign": {"agree": 11, "disagree": 0}, "on_each_pair's_order": {"agree": 45, "disagree": 1, "too_close_to_tell": 9}}, "all methods": {"on_each_member's_sign": {"agree": 11, "disagree": 0}, "on_each_pair's_order": {"agree": 40, "disagree": 9, "too_close_to_tell": 6}}, "r²SCAN+rVV10 against rev-vdW-DF2": {"on_each_member's_sign": {"agree": 11, "disagree": 0}, "on_each_pair's_order": {"agree": 50, "disagree": 0, "too_close_to_tell": 5}, "mean_difference": 0.0245, "mean_absolute_difference_as_percent_of_the_mean_size": 5.2, "mean_absolute_difference_in_changes_between_members_as_percent_of_their_mean_size": 15.5}, "optB88-vdW against rev-vdW-DF2": {"on_each_member's_sign": {"agree": 11, "disagree": 0}, "on_each_pair's_order": {"agree": 47, "disagree": 0, "too_close_to_tell": 8}, "mean_difference": 0.0809, "mean_absolute_difference_as_percent_of_the_mean_size": 7.3, "mean_absolute_difference_in_changes_between_members_as_percent_of_their_mean_size": 8.2}, "RPBE against rev-vdW-DF2": {"on_each_member's_sign": {"agree": 11, "disagree": 0}, "on_each_pair's_order": {"agree": 42, "disagree": 7, "too_close_to_tell": 6}, "mean_difference": -0.0436, "mean_absolute_difference_as_percent_of_the_mean_size": 10.1, "mean_absolute_difference_in_changes_between_members_as_percent_of_their_mean_size": 29.5}}}]}